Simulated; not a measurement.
{"formula": "Sc5MgRu4", "space_group": "P4/mmm", "property": "optical response and colour of a metal", "method": {"name": "r²SCAN", "program": "dft", "known_error": "In our tests on 21 metals, its reflectance near 633 nm missed the measured one by 4 percentage points in the median, but by 19 to 28 in copper, TiN and AuAl₂, and in an earlier test by 38 in VN."}, "notes": ["The spectrum is that of independent particles, without local fields or spin–orbit coupling. The free electrons' damping isn't calculated, but taken as 0.1 eV. The transitions between bands are smeared by 0.1 eV, and their lifetimes, which would smooth peaks and dips, are left out.", "A reflectance is a flat surface's at normal incidence, and the colour is that of its mirror reflection in daylight. They and ε are means over polarisations. The film is free-standing and has that mean ε, and the sunlight is AM1.5G. The sphere is far smaller than the wavelength, and a value for a range is a mean over photon energy. The dip is the lowest clear local minimum from 390 to 750 nm, and its place is only rough.", "The lowest plasmon is taken as the first energy at which ε₁ rises through zero with an ε₂ under 2, or under 5 if that zero is sharp. The strongest peak of energy loss can lie far higher. Over 8 eV ε₁ often grazes zero, so the plasmon can be many eV wide, and another zero could have counted. Its energy hasn't been tested against measurement."], "structure": {"cell": {"a": 3.221, "c": 17.207}, "sites": [["Sc", "1a", 0, 0, 0], ["Sc", "2g", 0, 0, 0.1833], ["Sc", "2g", 0, 0, 0.3634], ["Mg", "1d", 0.5, 0.5, 0.5], ["Ru", "2h", 0.5, 0.5, 0.0933], ["Ru", "2h", 0.5, 0.5, 0.281]], "relaxed_in": "r²SCAN", "starting_structure": "a calculated one from the Open Quantum Materials Database"}, "values": {"unscreened_plasma_energy_of_free_electrons_eV": 5.21, "polarisation_of_plasmon_and_onset": "none, as they are those of the mean ε", "lowest_plasmon_eV": 11.38, "interband_onset_eV": null, "reflectance_percent": {"450 nm": 42, "550 nm": 46, "633 nm": 45, "650 nm": 45}, "permittivity_at_633_nm": {"ε1": 3.5, "ε2": 13}, "dip_in_reflectance": {"wavelength_nm": 420, "reflectance_percent": 42}, "interband_ε2": {"0.5 eV": 60, "0.75 eV": 30, "1 eV": 13, "1.25 eV": 9.0, "1.5 eV": 11, "2 eV": 13, "3 eV": 13, "5 eV": 10}, "colour_CIELAB": {"L*": 73, "a*": -2, "b*": 4, "C*": 4}, "sunlight_absorbed_by_an_opaque_piece_percent": 42, "daylight_through_a_10_nm_film_percent": 30, "width_of_hyperbolic_range_eV": 0.0, "absorption_of_a_small_sphere_in_water_um2_per_um3": {"400 to 700 nm": 16, "700 to 1350 nm": 8.6}, "mean_interband_ε2_from_800_to_2500_nm": 20}, "ground_state": {"method": "r²SCAN", "program": "dft", "energy_above_hull_meV_per_atom": 1, "magnetic_order": "none"}, "notes_on_the_results": {"notes": ["The free electrons' plasma energy is 5.21 eV (5.2 across c and 5.3 along c). The mean ε₁ first rises through zero at 1.73 eV, but with an ε₂ of 12 that is too damped to count as a plasmon. The lowest zero that is sharp, or has little loss, is the plasmon at 11.38 eV.", "Up to 8 eV, the mean ε₂ of the transitions between bands has a local peak of 18 at 4.2 eV. It is already over 1 at 0.3 eV, the lowest energy that is looked at, so no onset is given. A clear window, in which it stays under 1 just above the plasmon, is looked for only where the plasmon lies under 5 eV.", "At 633 nm, by axis, ε is 6.3 + 15i across c and −2.1 + 9.3i along c. Depending on the polarisation, it reflects 44% across c and 46% along c, a contrast of 3 points by the unrounded values.", "The absorption of a small sphere of it in water has no strong, clear peak between 0.5 and 5 eV, but rises to 49 μm² per μm³ by 5 eV. The sphere's plasmon needs ε₁ near −3.5 and a small ε₂.", "From 1.57 eV to 2.07 eV, ε₁ is negative for one polarisation and positive for another. But to count as hyperbolic it has to be larger in size than ε₂ in both, and no such range is 0.05 eV wide. Within that stretch it comes nearest at 1.85 eV, where ε is 5.8 + 13i across c and −4.6 + 10i along c."]}, "run_times": {"this_property": ["r²SCAN single point with independent-particle optics (10 atoms, 392 k-points, 164 bands, k·p interpolation between the k-points): 2.0 min on 4 vCPUs (AMD EPYC)."]}}